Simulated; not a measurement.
{"material": "amorphous Zr₆₀Ta₂₃Ge₁₇ oxide", "family": "optical oxide films and glasses", "design": {"base": "Zr", "second": "Ta", "second_percent": 23, "third": "Ge", "third_percent": 17, "fourth": null, "fourth_percent": 0}, "nominal_atomic_percent": {"Ge": 5.46, "O": 67.9, "Ta": 7.38, "Zr": 19.26}, "method": "One cell of this glass, which learned potentials quenched from the melt and DFT then relaxed. One cell's values scatter about the glass's. Springs kept the hot anions from pairing. So fast a quench leaves more disorder than a real glass has, and the composition may really crystallise or unmix. VASP then calculated the cells in r²SCAN+rVV10 at one k-point, without spin. A learned potential proposes how the ions follow a strain or a field, and directions in which it slides are pinned. That can leave one cell's modulus a fifth too high. The moduli are Voigt's averages, an upper bound. Neighbours are counted within 1.32 times the cation's usual distance to its three nearest anions, and their means are over the cations. The mean bond length averages each kind of bond's median. The formation energy is from the elements' crystals and molecules, with no correction. The electrons' responses are plain r²SCAN's. The spectrum is of independent electrons on a finer mesh, with the empty bands raised by HSE06's shift. Tauc's line is fitted where α is 30,000 to 200,000 per cm, and no gap is given where it ends well below the cells' lowest transitions. The index is at 633 nm, from ε∞ in a finite field, with that spectrum's dispersion.", "check_against_measurements": {"summary": "Against measurements on dense films and bulk glasses of oxides and oxynitrides, this method's mean error, and its root-mean-square error in a change, were: density 1% low and 5% (45 cases); Young's modulus 18% low and 21% (29 cases); index 1% high and 3% (34 cases); dielectric constant κ 3% low and 37% (76 cases); Tauc gap 13% low and 23% (31 cases, and 1 with no value). Over amorphous materials of all sorts, they were 1% high and 2% for 50 bond lengths, and 1% high and 13% for 53 coordination numbers. No formation energy or thermal conductivity was compared.", "properties": {"density": {"bar": "met", "least_change_taken_as_resolved": "12%"}, "Young's modulus": {"bar": "missed, with an error in a change of 21% (23% among films), against a bar of 11% and 64% for predicting no change", "least_change_taken_as_resolved": "26%"}, "refractive index": {"bar": "missed, with an error in a change of 4.1% among films, against a bar of 3.5% and 19% for predicting no change", "least_change_taken_as_resolved": "7%"}, "dielectric constant κ": {"bar": "missed, with an error in a change of 37% (45% among films), against a bar of 15% and 90% for predicting no change", "least_change_taken_as_resolved": "57%"}, "Tauc gap": {"bar": "missed, with an error in a change of 23%, against a bar of 9% and 39% for predicting no change", "least_change_taken_as_resolved": "26%"}, "mean bond length": {"bar": "missed, with an error in a change of 2.7% among films, against a bar of 2% and 22% for predicting no change", "least_change_taken_as_resolved": "4%"}, "mean coordination number": {"bar": "missed, with an error in a change of 13% (15% among films), against a bar of 10% and 69% for predicting no change", "least_change_taken_as_resolved": "17%"}}}, "known_limit": "In the comparison with measurements, five of nine films with much La or Zr had a calculated κ of 1.6 to 1.8 times the measured one, though two of LaLuO₃ had a third too little. So a rise in κ that comes from adding either may not be real.", "atoms_in_the_cell": {"Ge": 5, "O": 68, "Ta": 8, "Zr": 19}, "density_g_per_cm3": 5.788, "youngs_modulus_gpa": 111.551, "mean_coordination": 5.844, "mean_bond_length_angstrom": 2.048, "formation_energy_ev_per_atom": -3.203, "bulk_modulus_gpa": 85.646, "shear_modulus_gpa": 43.476, "failures": [], "structure_from_the_learned_potential": {"cubic_cell_side_angstrom": 11.003, "positions_angstrom": {"Ge": [[3.768, 3.985, 7.899], [7.757, 6.091, 4.626], [2.297, 4.387, 2.538], [3.965, 4.302, 0.042], [2.138, 1.515, 3.776]], "O": [[0.969, 4.498, 9.069], [0.596, 1.068, 3.145], [10.834, 6.453, 10.727], [4.525, 0.916, 6.812], [7.285, 7.792, 4.181], [10.176, 8.88, 2.768], [3.481, 5.229, 3.464], [1.597, 0.635, 9.102], [6.565, 5.67, 5.972], [6.746, 2.774, 6.155], [4.78, 5.988, 0.431], [8.028, 2.304, 0.556], [2.94, 9.685, 8.327], [9.378, 0.681, 9.411], [5.733, 0.603, 1.231], [2.413, 4.931, 0.827], [10.181, 9.713, 8.17], [5.709, 8.499, 10.162], [2.884, 9.899, 5.912], [8.548, 8.133, 9.098], [8.823, 8.052, 0.541], [7.669, 2.437, 8.631], [7.854, 5.256, 0.589], [0.45, 4.711, 6.045], [3.619, 7.612, 5.182], [5.333, 1.156, 9.553], [9.31, 6.526, 5.531], [6.411, 10.176, 8.423], [4.037, 10.186, 0.089], [0.298, 9.496, 10.927], [0.854, 8.116, 6.242], [5.385, 3.467, 8.182], [10.786, 2.64, 10.906], [7.738, 1.542, 3.591], [2.623, 2.691, 7.97], [9.71, 9.296, 5.329], [7.565, 10.419, 10.964], [1.918, 7.179, 8.336], [5.63, 10.051, 4.87], [8.924, 6.386, 3.0], [7.937, 0.366, 6.409], [1.95, 0.313, 0.79], [3.201, 2.635, 10.828], [7.745, 9.873, 2.911], [0.671, 4.213, 3.021], [2.421, 1.933, 5.372], [9.87, 1.919, 5.566], [2.639, 7.903, 10.882], [4.155, 8.502, 2.541], [8.912, 4.052, 6.74], [1.567, 9.55, 3.517], [3.53, 4.961, 9.424], [0.676, 0.202, 6.525], [4.596, 7.644, 7.529], [9.611, 0.085, 1.179], [2.847, 2.681, 2.537], [6.285, 5.388, 3.487], [7.043, 6.079, 8.82], [10.663, 2.514, 8.195], [6.497, 7.365, 1.616], [9.058, 4.353, 9.354], [7.633, 8.447, 6.701], [0.628, 6.823, 3.823], [8.602, 4.289, 4.223], [3.712, 4.949, 6.462], [5.271, 3.74, 1.099], [3.465, 0.407, 3.146], [10.078, 6.284, 8.137]], "Ta": [[8.259, 2.596, 5.061], [6.332, 5.445, 1.561], [2.833, 8.247, 7.035], [0.31, 8.538, 4.436], [10.563, 4.456, 7.649], [9.071, 2.483, 10.061], [5.835, 10.533, 10.239], [8.364, 8.095, 2.363]], "Zr": [[4.487, 8.003, 0.726], [7.211, 4.317, 7.794], [3.813, 1.163, 1.215], [4.598, 5.872, 4.996], [1.619, 6.244, 10.043], [10.541, 5.235, 4.305], [9.644, 8.052, 7.131], [10.003, 0.664, 7.256], [1.359, 2.518, 9.727], [3.873, 9.59, 4.164], [8.943, 6.349, 10.126], [2.543, 0.68, 7.082], [7.54, 9.756, 5.077], [0.332, 10.527, 1.906], [2.123, 9.934, 10.189], [7.73, 0.685, 1.772], [9.415, 9.758, 10.163], [6.409, 7.967, 8.267], [6.221, 1.201, 7.596]]}}, "structure_relaxed_by_dft": {"cubic_cell_side_angstrom": 10.994, "positions_angstrom": {"Ge": [[3.745, 3.994, 7.884], [7.745, 6.075, 4.636], [2.313, 4.399, 2.532], [3.984, 4.31, 0.03], [2.136, 1.527, 3.764]], "O": [[0.971, 4.492, 9.059], [0.6, 1.073, 3.113], [10.829, 6.419, 10.747], [4.517, 0.881, 6.796], [7.288, 7.784, 4.176], [10.159, 8.877, 2.771], [3.506, 5.247, 3.445], [1.57, 0.621, 9.079], [6.553, 5.681, 5.995], [6.699, 2.78, 6.157], [4.815, 5.972, 0.431], [8.01, 2.307, 0.548], [2.968, 9.692, 8.317], [9.345, 0.673, 9.386], [5.733, 0.596, 1.219], [2.43, 4.954, 0.826], [10.194, 9.697, 8.17], [5.702, 8.498, 10.147], [2.872, 9.882, 5.902], [8.538, 8.127, 9.079], [8.836, 8.045, 0.533], [7.634, 2.449, 8.642], [7.881, 5.231, 0.582], [0.426, 4.708, 6.034], [3.569, 7.604, 5.176], [5.282, 1.147, 9.543], [9.292, 6.519, 5.546], [6.444, 10.178, 8.428], [4.035, 10.159, 0.112], [0.299, 9.478, 10.908], [0.836, 8.116, 6.244], [5.359, 3.462, 8.187], [10.774, 2.625, 10.9], [7.734, 1.567, 3.583], [2.61, 2.688, 7.961], [9.691, 9.312, 5.332], [7.562, 10.404, 10.971], [1.91, 7.227, 8.373], [5.612, 10.032, 4.873], [8.919, 6.37, 2.994], [7.918, 0.417, 6.375], [1.951, 0.324, 0.754], [3.201, 2.653, 10.818], [7.73, 9.862, 2.91], [0.689, 4.207, 3.03], [2.427, 1.944, 5.366], [9.889, 1.902, 5.553], [2.643, 7.892, 10.904], [4.185, 8.437, 2.576], [8.887, 4.018, 6.741], [1.571, 9.544, 3.498], [3.525, 4.979, 9.406], [0.686, 0.168, 6.484], [4.602, 7.655, 7.499], [9.611, 0.083, 1.178], [2.87, 2.693, 2.531], [6.283, 5.387, 3.502], [7.038, 6.079, 8.819], [10.653, 2.502, 8.191], [6.513, 7.341, 1.604], [9.07, 4.344, 9.339], [7.63, 8.455, 6.689], [0.606, 6.831, 3.831], [8.577, 4.272, 4.241], [3.684, 4.981, 6.459], [5.296, 3.732, 1.092], [3.464, 0.407, 3.131], [10.082, 6.281, 8.139]], "Ta": [[8.249, 2.569, 5.098], [6.36, 5.403, 1.57], [2.824, 8.243, 7.025], [0.297, 8.555, 4.432], [10.553, 4.447, 7.654], [9.06, 2.479, 10.042], [5.828, 10.526, 10.244], [8.343, 8.082, 2.357]], "Zr": [[4.494, 7.981, 0.738], [7.183, 4.32, 7.785], [3.806, 1.162, 1.207], [4.6, 5.889, 4.993], [1.624, 6.239, 10.063], [10.514, 5.225, 4.281], [9.642, 8.04, 7.125], [10.011, 0.646, 7.239], [1.357, 2.499, 9.724], [3.852, 9.577, 4.152], [8.942, 6.343, 10.123], [2.538, 0.681, 7.067], [7.526, 9.76, 5.073], [0.341, 10.509, 1.886], [2.125, 9.904, 10.162], [7.726, 0.692, 1.768], [9.402, 9.748, 10.154], [6.417, 7.971, 8.259], [6.194, 1.212, 7.6]]}}, "run_times": ["melt and quench on the learned potential PET-MAD-S 1.6 (with VASP's single points, to correct its pressure), 6 runs (96 to 100 atoms): 4,775 to 8,929 s each on 4 vCPUs (AMD EPYC).", "r²SCAN+rVV10 relaxation in VASP, 6 runs (96 to 100 atoms): 507 to 1,644 s each on 16 vCPUs (AMD EPYC, Intel Xeon).", "r²SCAN response to a field in VASP, 4 runs (96 to 100 atoms): 1,630 to 2,508 s each on 16 vCPUs (AMD EPYC).", "r²SCAN+rVV10 force constants in VASP, 4 runs (96 to 100 atoms): 799 to 892 s each on 16 vCPUs (AMD EPYC).", "r²SCAN+rVV10 elastic constants in VASP, 5 runs (96 to 100 atoms): 1,342 to 2,136 s each on 16 vCPUs (AMD EPYC, Intel Xeon).", "HSE06 levels in VASP, 4 runs (96 to 100 atoms): 209 to 382 s each on 16 vCPUs (AMD EPYC).", "r²SCAN optical spectrum in VASP, 4 runs (96 to 100 atoms): 562 to 1,004 s each on 16 vCPUs (AMD EPYC, Intel Xeon).", "r²SCAN+rVV10 elastic constants in VASP, with no result: 2,129 s on 16 vCPUs (AMD EPYC)."]}